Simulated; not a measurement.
{"formula": "KNpO2(CO3)", "space_group": "P6_3/mmc", "property": "magnetic ordering temperature, exchange couplings and magnons", "method": {"name": "r²SCAN+U (U = 1 eV on Np) fit to collinear orders' energies, with a classical Monte Carlo", "program": "The DFT code and UppASD 6.0.2", "known_error": "Our tests had too few crystals with such spins to give its error."}, "notes": ["These values belong to the calculated collinear order, which may well not be the real one, and another order would have others.", "The couplings are from the energies of collinear orders, with the relaxed crystal held. 10 runs were made, in cells of up to 32 atoms. The k-meshes have 24 to 75 points. The order's distortion, which is averaged out of the structure, is left out of these runs too. It lowers the calculated order, so the model can understate that order's stability and its ordering temperature.", "The Curie–Weiss temperature is much rougher than an ordering temperature, and can have the wrong sign where couplings compete.", "With the same couplings, quantum spins S would have mean-field and Curie–Weiss temperatures (S + 1)/S times as large as these classical ones.", "With a U the couplings and magnons may still be too strong. Classical spins order too low, which can hide that in the temperature.", "The remaining notes are on the crystal's structure and ground state.", "The ground state's moments on neptunium are the spins alone, without the orbital moments that spin–orbit coupling brings. The real moments on neptunium, and their order, may be quite different, or they may vanish.", "r²SCAN+U can choose the wrong magnetic order, or give one to a crystal that really has none."], "caution": "Some of these results are doubtful; see the notes after them.", "structure": {"cell": {"a": 5.117, "c": 10.021}, "sites": [["K", "2a", 0, 0, 0], ["Np", "2c", "1/3", "2/3", 0.25], ["C", "2d", "1/3", "2/3", 0.75], ["O", "4f", "1/3", "2/3", 0.0689], ["O", "6h", 0.8115, 0.623, 0.25]], "relaxed_in": "r²SCAN+U (U = 1 eV on Np)", "starting_structure": "a calculated one, made by putting other elements into a structure from the Materials Project or the Crystallography Open Database and relaxing it with the learned potential PET-OMat"}, "values": {"neel_temperature_K": null}, "ground_state": {"method": "r²SCAN+U", "program": "dft", "energy_above_hull_meV_per_atom": 0, "magnetic_order": "antiferromagnetic", "kind_of_order_is_decided_in_this_method": false}, "notes_on_the_results": {"notes": ["Because of the f moments of Np, none of the figures below is given as a value.", "They are fitted to E = −Σ J e·e over pairs of unit vectors, so a positive J favours parallel spins. There are 3 couplings, out to 7.7 Å, which take in those of longer bonds. Of the couplings, 1 is too small to tell from none, and taken as none. The fit misses the energies by 0.00 meV per spin, where those energies span 0.32 meV per spin. The spins are Np 2.0 μB, by the orders' net moments. Spin–orbit coupling is left out, and the functional describes the f moments of Np badly, so what follows may be far from the truth. One of the orders lies 0.16 meV per spin below the calculated order.", "The chief couplings in meV, each with the first atom's number of such neighbours and how their spins lie: Np–Np −0.05 (6 at 5.12 Å, parallel), −0.03 (6 at 5.82 Å, opposed).", "All of one atom's couplings add up to: Np −0.18 meV. In such a sum each counts as positive where it favours this order. In the model, parallel spins lie 0.15 meV per spin above this order, with the structure held.", "Cooled in UppASD, the model ends in a spiral or canted state, 0.18 meV per spin below this order. In that state the Np–Np pairs at 5.12 Å that are parallel in this order have a mean cosine of −0.47, and the Np–Np pairs at 5.82 Å that are opposed in this order have a mean cosine of −0.15.", "In a classical Monte Carlo (UppASD) the cooled state orders at 0.22 K, against 0.68 K in mean field. That state isn't the collinear order that was calculated. In one direction the order has next to no stiffness, so the Monte Carlo's figure depends much on the shape of the sample that was simulated, and isn't given as a value. The Curie–Weiss temperature is −1.9 K for these classical spins.", "The remaining notes are on the crystal's structure and ground state.", "The magnetic order is undecided, since the lowest states are too close to rank with confidence.", "An order of the f orbitals strains the crystal by up to 0.3% and shifts atoms by up to 0.02 Å, which is averaged out in the structure that is given."]}, "run_times": {"this_property": ["r²SCAN+U single point, 7 runs (spin-polarised): from 76 s (16 atoms, 75 k-points) to 4.6 min (32 atoms, 24 k-points) on 4 vCPUs (Intel Xeon), summing to 20 min.", "r²SCAN+U single point, 3 runs (32 atoms, spin-polarised): from 24 s to 68 s (both of those: 50 k-points) on 16 vCPUs, summing to 2.1 min.", "UppASD, classical Heisenberg Monte Carlo temperature scan with the model's ground state (2 spins and 12 couplings per cell, supercells of some thousands of spins): 41 s on 16 vCPUs (Intel Xeon).", "Together these used 2.1 vCPU-hours."]}}